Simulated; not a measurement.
{"formula": "Y2Cu4GaGe3", "space_group": "P-4m2", "property": "electric field gradients and quadrupole couplings", "method": {"name": "r²SCAN", "program": "dft", "known_error": "In our tests on 74 crystals, 83 quadrupole couplings of various elements lay typically 10% from the measured ones, and within 25% four times in five, though small ones can be far off."}, "notes": ["The gradients are for atoms at rest. Vzz is the tensor's principal value of largest size. A coupling is the size of eQVzz/h, for the isotope's tabulated quadrupole moment Q (Stone, IAEA, INDC(NDS)-0833, 2021). A site's number counts its element's sites in the structure's order."], "caution": "Some of these results are doubtful; see the notes after them.", "structure": {"cell": {"a": 4.036, "c": 10.216}, "sites": [["Y", "2g", 0, 0.5, 0.2438], ["Cu", "1a", 0, 0, 0], ["Cu", "1b", 0.5, 0.5, 0], ["Cu", "2g", 0, 0.5, 0.6364], ["Ga", "1c", 0.5, 0.5, 0.5], ["Ge", "1d", 0, 0, 0.5], ["Ge", "2g", 0, 0.5, 0.8665]], "relaxed_in": "r²SCAN", "starting_structure": "a calculated one from the Alexandria database"}, "values": {"sites": {"Y": {"Vzz_1e21_V_per_m2": 3.72, "asymmetry": 0.47}, "Cu1": {"Vzz_1e21_V_per_m2": -0.33, "asymmetry": 0.0, "Vzz_axis": "along c", "isotope": "63Cu", "quadrupole_coupling_size_MHz": 1.76, "highest_NQR_line_MHz": 0.88}, "Cu2": {"Vzz_1e21_V_per_m2": -0.46, "asymmetry": 0.0, "Vzz_axis": "along c", "isotope": "63Cu", "quadrupole_coupling_size_MHz": 2.45, "highest_NQR_line_MHz": 1.23}, "Cu3": {"Vzz_1e21_V_per_m2": -1.11, "asymmetry": 0.39, "Vzz_axis": "along c (towards a neighbouring Ge)", "isotope": "63Cu", "quadrupole_coupling_size_MHz": 5.89, "highest_NQR_line_MHz": 3.02}, "Ga": {"Vzz_1e21_V_per_m2": -7.84, "asymmetry": 0.0, "isotope": "69Ga", "quadrupole_coupling_size_MHz": 32.4, "highest_NQR_line_MHz": 16.2}, "Ge1": {"Vzz_1e21_V_per_m2": -8.61, "asymmetry": 0.0, "isotope": "73Ge", "quadrupole_coupling_size_MHz": 40.8, "highest_NQR_line_MHz": 6.8}, "Ge2": {"Vzz_1e21_V_per_m2": 0.56, "asymmetry": 0.86, "isotope": "73Ge", "quadrupole_coupling_size_MHz": 2.66, "highest_NQR_line_MHz": 0.415}}}, "ground_state": {"method": "r²SCAN", "program": "dft", "energy_above_hull_meV_per_atom": 15, "magnetic_order": "none"}, "notes_on_the_results": {"notes": ["At Cu2, a coarser mesh of k-points changes the gradient by 7%.", "At Cu3, a coarser mesh of k-points changes the gradient by 6%.", "By Löwdin's projections, Cu1's d orbitals hold 9.70 electrons, and dxy + dx²−y² − (dxz + dyz)/2 − dz² is +0.03, with z along the axis of Vzz; Cu2's d orbitals hold 9.70 electrons, and dxy + dx²−y² − (dxz + dyz)/2 − dz² is +0.02, with z along the axis of Vzz; Cu3's d orbitals hold 9.68 electrons, and dxy + dx²−y² − (dxz + dyz)/2 − dz² is +0.01, with z along the axis of Vzz. These counts move charge from anions to cations, so they compare only between sites with like neighbours, and to about 0.03 electron. A positive imbalance makes Vzz more positive, but uneven p orbitals, which aren't counted, often outweigh it.", "At Y, Ga, Ge1 and Ge2, a coarser mesh of k-points may change the gradient by up to a quarter, or by 0.04 × 10²¹ V/m² where it is small.", "Where the asymmetry is near 1, Vzz's sign and axis say little."]}, "run_times": {"this_property": ["r²SCAN single point with electric field gradients (10 atoms, 2,400 k-points): 41 s on 16 vCPUs (AMD EPYC).", "r²SCAN single point with electric field gradients (10 atoms, 1,152 k-points): 66 s on 4 vCPUs (AMD EPYC).", "r²SCAN single point (10 atoms, 576 k-points): 60 s on 4 vCPUs (AMD EPYC).", "Together these used 19 vCPU-minutes."]}}